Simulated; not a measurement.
{"series": "surface segregation, as the dopant changes (its sublattice: anion sites; crystal: GaAs; face: (110); cover: none; strain: strained by +3.0% in its plane)", "what_changes": "the dopant", "about": "These values are gathered from the members' own records, and the series may have further members that aren't given here. A pair of members is compared in the methods that have both. The methods disagree on it if two put it in opposite orders, each by more than any stated margin, and it's otherwise too close to tell if one is within that margin. Signs are counted likewise. A percentage is null where the mean size is within the margin. Agreement between methods doesn't show that they're right.", "quantities": [{"quantity": "the segregation energy from a deep layer to the lowest site in the outermost layer of the atoms that it replaces, with any cover left in place, in eV", "methods_and_checks": ["Plane-wave PAW DFT on slabs in the DFT code, with no zero-point terms. The structures were relaxed with r²SCAN+rVV10, and any other method is a single point on those. This sort of step missed our check against measurements. Against 6 measured segregation enthalpies on Si(001) and Ge(001), r²SCAN+rVV10 was off by 0.29 eV on average (53% of their mean size), and too low in 4. On the same structures the error was 0.30 eV (53%) in HSE06-D3(BJ), 0.26 eV (47%) in rev-vdW-DF2, 0.28 eV (51%) in RPBE. Of 9 differences over 0.3 eV between those cases, r²SCAN+rVV10 had the right sign in 8, and was off by 0.39 eV (72%) on average. The references are all one laboratory's, from growth that may not have reached equilibrium, and no compound was checked. RPBE has no dispersion term, so can put a state that dispersion binds, as it does a large adsorbed molecule, far too high. The methods' agreement is therefore also counted without it. "], "members": [{"member": "C", "note": "The program warned of one of its states in HSE06-D3(BJ).", "r²SCAN+rVV10": -0.13, "HSE06-D3(BJ)": -0.4, "rev-vdW-DF2": 0.22, "RPBE": 0.11}, {"member": "P", "r²SCAN+rVV10": 0.14, "HSE06-D3(BJ)": 0.12, "rev-vdW-DF2": 0.18, "RPBE": 0.18, "ωB97M-V": 0.13}, {"member": "Sb", "r²SCAN+rVV10": -0.28, "HSE06-D3(BJ)": -0.21, "rev-vdW-DF2": -0.3, "RPBE": -0.32, "ωB97M-V": -0.24}], "agreement": {"margin": 0.03, "all methods but RPBE": {"on_each_member's_sign": {"agree": 2, "disagree": 1}, "on_each_pair's_order": {"agree": 1, "disagree": 2}}, "all methods": {"on_each_member's_sign": {"agree": 2, "disagree": 1}, "on_each_pair's_order": {"agree": 1, "disagree": 2}}, "HSE06-D3(BJ) against r²SCAN+rVV10": {"on_each_member's_sign": {"agree": 3, "disagree": 0}, "on_each_pair's_order": {"agree": 2, "disagree": 1}, "mean_difference": -0.0733, "mean_absolute_difference_as_percent_of_the_mean_size": 65.5, "mean_absolute_difference_in_changes_between_members_as_percent_of_their_mean_size": 81.0}, "rev-vdW-DF2 against r²SCAN+rVV10": {"on_each_member's_sign": {"agree": 2, "disagree": 1}, "on_each_pair's_order": {"agree": 2, "disagree": 1}, "mean_difference": 0.123, "mean_absolute_difference_as_percent_of_the_mean_size": 74.5, "mean_absolute_difference_in_changes_between_members_as_percent_of_their_mean_size": 88.1}, "ωB97M-V against r²SCAN+rVV10": {"on_each_member's_sign": {"agree": 2, "disagree": 0}, "on_each_pair's_order": {"agree": 1, "disagree": 0}, "mean_difference": 0.015, "mean_absolute_difference_as_percent_of_the_mean_size": 11.9, "mean_absolute_difference_in_changes_between_members_as_percent_of_their_mean_size": 11.9}, "RPBE against r²SCAN+rVV10": {"on_each_member's_sign": {"agree": 2, "disagree": 1}, "on_each_pair's_order": {"agree": 3, "disagree": 0}, "mean_difference": 0.08, "mean_absolute_difference_as_percent_of_the_mean_size": 58.2, "mean_absolute_difference_in_changes_between_members_as_percent_of_their_mean_size": 66.7}}}, {"quantity": "the segregation energy from a deep layer to the lowest site in the second outermost layer of the atoms that it replaces, with any cover left in place, in eV", "methods_and_checks": ["Plane-wave PAW DFT on slabs in the DFT code, with no zero-point terms. The structures were relaxed with r²SCAN+rVV10, and any other method is a single point on those. This sort of step missed our check against measurements. Against 6 measured segregation enthalpies on Si(001) and Ge(001), r²SCAN+rVV10 was off by 0.29 eV on average (53% of their mean size), and too low in 4. On the same structures the error was 0.30 eV (53%) in HSE06-D3(BJ), 0.26 eV (47%) in rev-vdW-DF2, 0.28 eV (51%) in RPBE. Of 9 differences over 0.3 eV between those cases, r²SCAN+rVV10 had the right sign in 8, and was off by 0.39 eV (72%) on average. The references are all one laboratory's, from growth that may not have reached equilibrium, and no compound was checked. RPBE has no dispersion term, so can put a state that dispersion binds, as it does a large adsorbed molecule, far too high. The methods' agreement is therefore also counted without it. "], "members": [{"member": "C", "note": "The program warned of one of its states in HSE06-D3(BJ).", "r²SCAN+rVV10": -0.22, "HSE06-D3(BJ)": -0.26, "rev-vdW-DF2": -0.15, "RPBE": -0.18}, {"member": "P", "r²SCAN+rVV10": -0.01, "HSE06-D3(BJ)": -0.03, "rev-vdW-DF2": 0.0, "RPBE": -0.01, "ωB97M-V": -0.02}, {"member": "Sb", "r²SCAN+rVV10": -0.03, "HSE06-D3(BJ)": -0.01, "rev-vdW-DF2": -0.05, "RPBE": -0.05, "ωB97M-V": -0.01}], "agreement": {"margin": 0.03, "all methods but RPBE": {"on_each_member's_sign": {"agree": 1, "disagree": 0, "too_close_to_tell": 2}, "on_each_pair's_order": {"agree": 2, "disagree": 0, "too_close_to_tell": 1}}, "all methods": {"on_each_member's_sign": {"agree": 1, "disagree": 0, "too_close_to_tell": 2}, "on_each_pair's_order": {"agree": 2, "disagree": 0, "too_close_to_tell": 1}}, "HSE06-D3(BJ) against r²SCAN+rVV10": {"on_each_member's_sign": {"agree": 1, "disagree": 0, "too_close_to_tell": 2}, "on_each_pair's_order": {"agree": 2, "disagree": 0, "too_close_to_tell": 1}, "mean_difference": -0.0133, "mean_absolute_difference_as_percent_of_the_mean_size": 30.8, "mean_absolute_difference_in_changes_between_members_as_percent_of_their_mean_size": 28.6}, "rev-vdW-DF2 against r²SCAN+rVV10": {"on_each_member's_sign": {"agree": 1, "disagree": 0, "too_close_to_tell": 2}, "on_each_pair's_order": {"agree": 2, "disagree": 0, "too_close_to_tell": 1}, "mean_difference": 0.02, "mean_absolute_difference_as_percent_of_the_mean_size": 38.5, "mean_absolute_difference_in_changes_between_members_as_percent_of_their_mean_size": 42.9}, "ωB97M-V against r²SCAN+rVV10": {"on_each_member's_sign": {"agree": 0, "disagree": 0, "too_close_to_tell": 2}, "on_each_pair's_order": {"agree": 0, "disagree": 0, "too_close_to_tell": 1}, "mean_difference": 0.005, "mean_absolute_difference_as_percent_of_the_mean_size": null, "mean_absolute_difference_in_changes_between_members_as_percent_of_their_mean_size": null}, "RPBE against r²SCAN+rVV10": {"on_each_member's_sign": {"agree": 1, "disagree": 0, "too_close_to_tell": 2}, "on_each_pair's_order": {"agree": 2, "disagree": 0, "too_close_to_tell": 1}, "mean_difference": 0.00667, "mean_absolute_difference_as_percent_of_the_mean_size": 23.1, "mean_absolute_difference_in_changes_between_members_as_percent_of_their_mean_size": 28.6}}}]}